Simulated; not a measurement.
{"material": "amorphous SiO₂/largely crystalline HfO₂ with an oxide layer of 75% Tb and 25% P", "family": "dipole layers between amorphous silica and largely crystalline hafnia", "design": {"dopant": "Tb", "codopant": "P", "share": 25}, "added_cations_1e14_per_cm2": {"P": 1.81, "Tb": 5.44}, "method": "Learned potentials made this structure. NEP89 quenched the two films, and PET-MAD relaxed them, and then, with every mass set to 25 u, melted the middle of the stack at 5000 K, held it at 3200 K for 4.5 ps, cooled it to 1400 K in 9 ps and then to 100 K, and relaxed it. r²SCAN in our DFT code at 500 eV (PAW, Γ point, dipole correction) then relaxed it for up to 12 steps, towards 0.12 eV/Å. Atoms tagged 0 stayed where the potentials put them, and those tagged 2 moved as one body. The undoped stacks' and crystalline oxides' values were calculated beforehand in our DFT code, with the same PAW files. A threshold shift is the vacuum step of a blank, which is the same stack with a layer of HfO₂, less this stack's. The learned potential is poor for open 4f shells, so it melted Y in place of Tb, and only the DFT relaxation tells the two apart. There Tb is trivalent, with its 4f electrons held in the core, so their levels are left out of the gap. In trials with P alone, no chain of bonds joined the silica to the hafnia in 3 of 16 cells. The shift of such a cell is that of two separate faces with the oxide between them, and not of a bonded gate stack.", "check_against_measurements": "This method missed its check: for six elements, differences between mean shifts were 0.32 V off, where 0.25 was allowed and predicting no change gives 0.44. That supports a large change's direction, and not its size. The other quantities are unchecked. No measured shift was compared for P. No measured shift was compared for Tb.", "limits": "There is no silicon channel, gate metal or fixed charge, and the layer was put at the interface by hand. The potentials have no explicit long-range electrostatics. PET-MAD's energies favour large dipoles more than r²SCAN's do, so it probably exaggerates differences between layers. The slab's free faces can set its gap. The melt's height is fixed by an assumed volume for each oxide, which the added thickness mostly repeats.", "note": "This is one small glass. Its step scatters from glass to glass by 0.6 to 1.2 V, depending on the layer, so only the mean of many is a prediction. A state's shares are as our DFT code divides it among the atoms, and another division would give other shares.", "caution": "Some of these results are doubtful; see the notes after them.", "zero_of_the_shifts": "The blank only adds HfO₂ to HfO₂, which should shift nothing, yet its vacuum step lies 0.26 ± 0.05 V from that of the stack with no layer, for an unknown cause. So the zero of these shifts is unsure by about that much, and those from the blank were mostly more negative than the measured ones.", "threshold_shift_of_all_cells_V": {"mean": -0.314, "standard_error": 0.079, "cells": 126, "mean_from_the_stack_with_no_layer": -0.048}, "r2SCAN": {"vacuum_step_hafnia_less_silica_eV": -0.977, "slab_gap_eV": 4.153, "highest_filled_state_shares": {"Si": 0.03, "O": 0.95, "Hf": 0.0, "P": 0.0, "Tb": 0.02}, "lowest_empty_state_shares": {"Si": 0.0, "O": 0.39, "Hf": 0.6, "P": 0.0, "Tb": 0.0}, "threshold_shift_V": -1.105, "largest_force_left_eV_per_angstrom": 0.109, "dopants": {"P": {"effective_coordination_number": 3.94, "oxygen_bond_angstrom": 1.536, "share_of_its_oxygens_on_Si": 0.38, "share_of_its_oxygens_on_Hf": 0.12}, "Tb": {"effective_coordination_number": 5.87, "oxygen_bond_angstrom": 2.285, "share_of_its_oxygens_on_Si": 0.32, "share_of_its_oxygens_on_Hf": 0.57}}, "Si_O_Si_bridges": 43, "oxygens_on_one_Si": 10, "O_O_bonds": 0}, "structure_from_the_learned_potentials": {"cell_angstrom": [10.5, 10.5, 29.0], "elements": "Si Si Si O O Si O Si O O O O O Si O Si O Si O O O Si O O Si O O O O O Si Si Si O Si Si O Si O O O O Si O Si O O O O O Si Si O O O Si Si O O O Si O O Si O O O O O O O O Hf O O O Hf O O O O O O O O O O O Hf Hf O O O O Hf O Hf Hf Hf Hf Hf O O O O Hf O Hf O Hf Hf O O O O Hf O O Hf O Hf Hf Hf O O Hf Hf O Hf Hf O O O O Hf O O O O O O O O O O O P O Tb O Tb O O O O O Tb O O P O Tb O Tb Tb O", "tags": "1000001001111010101000100000111111001100000110100011111111101111011010001222122122122221111112211121212112121222112111222112211122122121112212211111111111111111111111", "positions_angstrom": [[5.5, 5.291, 12.916], [4.351, 6.326, 8.587], [2.448, 8.462, 7.738], [2.838, 4.144, 5.898], [7.627, 9.33, 5.04], [5.653, 1.527, 7.487], [4.777, 1.046, 8.765], [7.677, 0.293, 5.734], [6.146, 0.677, 6.168], [2.154, 5.764, 12.189], [0.002, 6.427, 10.205], [3.8, 6.311, 10.091], [4.541, 4.615, 11.808], [7.079, 5.138, 5.84], [8.172, 10.445, 11.563], [1.261, 4.443, 6.148], [2.39, 4.074, 10.151], [0.442, 7.311, 6.089], [4.809, 9.762, 11.63], [1.574, 8.473, 6.354], [0.241, 3.421, 5.346], [9.214, 2.897, 5.663], [8.82, 4.815, 11.575], [8.537, 1.519, 5.004], [8.112, 7.9, 5.67], [5.745, 7.101, 8.428], [7.882, 7.853, 7.291], [10.353, 6.924, 7.539], [10.292, 3.824, 9.754], [0.193, 0.194, 11.701], [0.008, 7.69, 9.1], [9.497, 10.395, 10.601], [9.412, 5.176, 10.094], [2.056, 2.014, 8.594], [7.291, 6.694, 8.28], [4.309, 4.074, 6.576], [6.174, 0.734, 13.214], [7.736, 0.87, 12.82], [3.362, 9.729, 8.086], [4.557, 2.524, 6.889], [8.149, 4.062, 5.279], [8.451, 0.153, 7.152], [8.473, 1.536, 8.021], [9.627, 8.921, 9.797], [3.176, 0.718, 8.854], [7.405, 5.312, 7.432], [1.458, 8.345, 9.01], [3.285, 7.091, 7.652], [7.002, 2.208, 8.091], [9.685, 7.836, 5.236], [5.483, 9.75, 13.106], [8.279, 3.904, 12.866], [8.179, 6.146, 9.528], [6.762, 4.323, 13.323], [0.786, 1.665, 14.025], [1.115, 0.362, 13.134], [3.179, 9.926, 11.581], [9.191, 1.043, 9.433], [4.525, 9.093, 14.181], [4.376, 4.826, 8.011], [3.157, 5.188, 11.084], [8.944, 9.382, 16.084], [2.516, 8.505, 11.847], [1.337, 3.484, 9.064], [0.984, 4.418, 7.767], [2.718, 0.232, 10.274], [6.906, 8.87, 13.189], [9.368, 2.627, 7.261], [2.501, 4.342, 19.806], [7.318, 6.586, 5.106], [1.026, 5.926, 5.51], [5.529, 4.662, 5.651], [1.089, 9.788, 19.873], [3.744, 6.375, 22.174], [6.231, 1.129, 23.933], [3.744, 9.875, 22.175], [6.244, 2.814, 19.808], [6.274, 6.376, 21.976], [1.026, 6.371, 21.997], [7.866, 3.345, 18.807], [6.23, 4.627, 23.93], [3.432, 1.121, 23.994], [2.775, 6.18, 18.176], [8.671, 8.123, 23.996], [0.986, 4.622, 23.953], [6.231, 8.132, 23.926], [9.0, 2.868, 22.182], [10.328, 1.17, 20.363], [6.25, 9.858, 19.902], [5.196, 6.538, 15.957], [4.894, 2.659, 18.34], [2.381, 8.099, 19.832], [8.748, 7.218, 13.15], [6.273, 9.882, 21.972], [2.283, 6.372, 23.576], [9.798, 1.208, 16.218], [3.68, 8.185, 18.239], [1.198, 6.154, 16.569], [10.118, 1.12, 22.476], [1.219, 2.707, 19.843], [7.524, 9.873, 23.561], [5.469, 7.129, 17.944], [1.028, 9.873, 21.996], [10.475, 2.923, 18.232], [5.52, 4.737, 20.172], [2.282, 2.871, 23.576], [1.143, 6.462, 14.599], [10.115, 4.62, 22.479], [8.003, 6.102, 18.684], [7.524, 6.373, 23.563], [2.283, 9.872, 23.577], [9.0, 9.871, 22.18], [9.974, 4.981, 16.557], [2.459, 9.924, 17.946], [6.275, 2.871, 21.974], [3.448, 4.147, 17.818], [9.509, 4.197, 13.878], [4.97, 9.872, 18.325], [7.523, 2.87, 23.562], [3.431, 8.122, 23.993], [4.862, 4.625, 22.457], [9.383, 4.653, 18.496], [6.363, 6.593, 19.714], [1.028, 2.867, 21.994], [3.746, 2.874, 22.178], [1.554, 6.186, 19.971], [3.713, 0.983, 18.705], [6.382, 6.623, 12.414], [4.861, 8.126, 22.455], [4.863, 1.125, 22.456], [7.423, 0.846, 16.628], [0.987, 8.124, 23.954], [8.67, 4.62, 23.994], [10.358, 8.17, 20.355], [10.116, 8.123, 22.478], [0.228, 6.252, 18.537], [2.348, 0.964, 20.163], [7.534, 8.436, 19.566], [0.987, 1.124, 23.953], [8.673, 1.119, 23.995], [10.413, 4.539, 20.345], [9.001, 6.372, 22.184], [3.43, 4.624, 23.991], [4.958, 1.119, 20.374], [2.41, 2.349, 18.012], [1.092, 9.529, 14.117], [8.539, 0.317, 15.776], [6.93, 7.002, 14.885], [0.056, 6.0, 12.869], [5.015, 8.091, 20.32], [8.988, 1.342, 18.485], [3.467, 7.583, 16.195], [8.508, 0.516, 14.233], [2.12, 4.29, 16.298], [4.934, 4.79, 16.654], [2.682, 0.499, 12.708], [0.319, 3.146, 15.512], [10.271, 10.022, 18.376], [4.545, 5.926, 14.067], [7.292, 7.407, 13.446], [7.366, 0.992, 19.803], [2.836, 7.702, 13.779], [8.169, 2.369, 12.428], [9.305, 8.013, 18.293], [0.855, 9.944, 16.265], [0.583, 7.999, 16.842]]}, "structure_after_r2SCAN": {"cell_angstrom": [10.5, 10.5, 29.0], "elements": "Si Si Si O O Si O Si O O O O O Si O Si O Si O O O Si O O Si O O O O O Si Si Si O Si Si O Si O O O O Si O Si O O O O O Si Si O O O Si Si O O O Si O O Si O O O O O O O O Hf O O O Hf O O O O O O O O O O O Hf Hf O O O O Hf O Hf Hf Hf Hf Hf O O O O Hf O Hf O Hf Hf O O O O Hf O O Hf O Hf Hf Hf O O Hf Hf O Hf Hf O O O O Hf O O O O O O O O O O O P O Tb O Tb O O O O O Tb O O P O Tb O Tb Tb O", "tags": "1000001001111010101000100000111111001100000110100011111111101111011010001222122122122221111112211121212112121222112111222112211122122121112212211111111111111111111111", "positions_angstrom": [[5.417, 5.134, 12.846], [4.351, 6.326, 8.587], [2.448, 8.462, 7.738], [2.838, 4.144, 5.898], [7.627, 9.33, 5.04], [5.653, 1.527, 7.487], [4.762, 1.053, 8.762], [7.677, 0.293, 5.734], [6.146, 0.677, 6.168], [2.109, 5.686, 12.133], [-0.019, 6.352, 10.176], [3.781, 6.27, 10.083], [4.486, 4.467, 11.71], [7.079, 5.138, 5.84], [8.038, 10.307, 11.41], [1.261, 4.443, 6.148], [2.361, 4.011, 10.105], [0.442, 7.311, 6.089], [4.676, 9.606, 11.504], [1.574, 8.473, 6.354], [0.241, 3.421, 5.346], [9.214, 2.897, 5.663], [8.698, 4.681, 11.462], [8.537, 1.519, 5.004], [8.112, 7.9, 5.67], [5.745, 7.101, 8.428], [7.882, 7.853, 7.291], [10.353, 6.924, 7.539], [10.259, 3.768, 9.709], [0.073, 0.087, 11.685], [0.011, 7.643, 9.093], [9.422, 10.312, 10.545], [9.369, 5.119, 10.039], [2.028, 1.991, 8.526], [7.291, 6.694, 8.28], [4.309, 4.074, 6.576], [6.007, 0.592, 13.054], [7.563, 0.728, 12.656], [3.362, 9.729, 8.086], [4.557, 2.524, 6.889], [8.149, 4.062, 5.279], [8.451, 0.153, 7.152], [8.473, 1.536, 8.021], [9.588, 8.857, 9.736], [3.157, 0.722, 8.835], [7.405, 5.312, 7.432], [1.45, 8.322, 9.0], [3.285, 7.091, 7.652], [7.002, 2.208, 8.091], [9.685, 7.836, 5.236], [5.354, 9.588, 12.979], [8.177, 3.736, 12.736], [8.169, 6.137, 9.515], [6.689, 4.177, 13.254], [0.667, 1.283, 14.179], [1.004, 0.121, 13.103], [3.054, 9.83, 11.492], [9.188, 1.015, 9.417], [4.4, 8.928, 14.048], [4.376, 4.826, 8.011], [3.122, 5.117, 11.036], [8.706, 9.178, 15.865], [2.345, 8.428, 11.688], [1.303, 3.441, 9.03], [0.984, 4.418, 7.767], [2.643, 0.266, 10.245], [6.788, 8.728, 13.068], [9.368, 2.627, 7.261], [2.115, 4.177, 19.67], [7.318, 6.586, 5.106], [1.026, 5.926, 5.51], [5.529, 4.662, 5.651], [0.729, 9.614, 19.717], [3.349, 6.196, 22.012], [5.836, 0.95, 23.771], [3.349, 9.696, 22.013], [5.878, 2.641, 19.646], [5.878, 6.196, 21.814], [0.631, 6.192, 21.835], [7.495, 3.172, 18.643], [5.835, 4.448, 23.768], [3.037, 0.942, 23.832], [2.457, 6.027, 18.062], [8.276, 7.944, 23.834], [0.591, 4.443, 23.791], [5.836, 7.953, 23.764], [8.606, 2.689, 22.02], [9.938, 1.017, 20.193], [5.879, 9.68, 19.745], [4.976, 6.388, 15.866], [4.549, 2.464, 18.174], [2.017, 7.943, 19.676], [8.615, 7.055, 13.118], [5.878, 9.703, 21.81], [1.888, 6.193, 23.414], [9.416, 1.028, 16.126], [3.346, 8.024, 18.083], [0.894, 5.997, 16.457], [9.723, 0.941, 22.314], [0.838, 2.544, 19.678], [7.129, 9.694, 23.399], [5.168, 6.994, 17.829], [0.633, 9.694, 21.834], [10.114, 2.756, 18.019], [5.128, 4.566, 19.987], [1.888, 2.692, 23.414], [0.977, 6.316, 14.509], [9.72, 4.441, 22.317], [7.65, 5.926, 18.551], [7.129, 6.194, 23.401], [1.888, 9.693, 23.415], [8.605, 9.692, 22.018], [9.66, 4.84, 16.395], [2.108, 9.762, 17.808], [5.88, 2.692, 21.812], [3.153, 3.999, 17.719], [9.434, 3.962, 13.73], [4.618, 9.709, 18.165], [7.128, 2.69, 23.4], [3.036, 7.943, 23.831], [4.467, 4.446, 22.295], [9.017, 4.484, 18.328], [6.021, 6.428, 19.578], [0.633, 2.688, 21.832], [3.351, 2.695, 22.016], [1.188, 6.047, 19.825], [3.342, 0.815, 18.551], [6.272, 6.474, 12.341], [4.466, 7.947, 22.293], [4.468, 0.946, 22.294], [7.043, 0.531, 16.394], [0.592, 7.945, 23.792], [8.275, 4.44, 23.832], [9.996, 7.983, 20.184], [9.722, 7.944, 22.316], [-0.125, 6.072, 18.39], [1.966, 0.805, 20.009], [7.18, 8.272, 19.431], [0.592, 0.945, 23.791], [8.278, 0.94, 23.833], [10.011, 4.344, 20.175], [8.606, 6.193, 22.022], [3.035, 4.445, 23.829], [4.567, 0.941, 20.215], [2.049, 2.197, 17.861], [0.969, 9.218, 13.97], [8.233, 0.101, 15.598], [6.747, 6.884, 14.817], [-0.063, 5.834, 12.794], [4.641, 7.918, 20.163], [8.609, 1.152, 18.327], [3.249, 7.424, 16.058], [8.32, 0.362, 14.064], [1.844, 4.154, 16.2], [4.648, 4.663, 16.587], [2.561, 0.343, 12.68], [0.088, 2.936, 15.531], [9.928, 9.849, 18.222], [4.428, 5.735, 13.975], [7.156, 7.269, 13.388], [6.971, 0.823, 19.65], [2.676, 7.552, 13.642], [8.013, 2.22, 12.248], [8.956, 7.838, 18.107], [0.56, 9.82, 16.094], [0.331, 7.849, 16.724]]}, "notes_on_the_results": {"known_limit": "Where our DFT code holds a lanthanide's 4f shell in the core, it uses pslibrary's PAW files with an added f projector. That projector was set by agreement with VASP, so a repeat in VASP isn't wholly independent. "}, "run_times": ["melt and quench of 2 cells with the learned potential PET-MAD, 64 runs (166 atoms): 2,420 to 5,360 s each on 4 vCPUs (AMD EPYC, Intel Xeon).", "r²SCAN relaxation in our DFT code, 128 runs (166 atoms): 146 to 1,028 s each on 16 vCPUs (AMD EPYC, Intel Xeon).", "HSE06 single point in our DFT code, 4 runs (166 atoms): 544 to 955 s each on 16 vCPUs (AMD EPYC, Intel Xeon)."]}